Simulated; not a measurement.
{"material": "amorphous Ta₈₄Ge₁₆ oxide", "family": "optical oxide films and glasses", "design": {"base": "Ta", "second": "Ge", "second_percent": 16, "third": null, "third_percent": 0, "fourth": null, "fourth_percent": 0}, "nominal_atomic_percent": {"Ge": 4.68, "O": 70.76, "Ta": 24.56}, "method": "One cell of this glass, which learned potentials quenched from the melt and DFT then relaxed. One cell's values scatter about the glass's. Springs kept the hot anions from pairing. So fast a quench leaves more disorder than a real glass has, and the composition may really crystallise or unmix. VASP then calculated the cells in r²SCAN+rVV10 at one k-point, without spin. A cell counts as relaxed if no force is over 0.15 eV/Å. A learned potential proposes how the ions follow a strain or a field, and directions in which it slides are pinned. That can leave one cell's modulus a fifth too high. The moduli are Voigt's averages, an upper bound. Neighbours are counted within 1.32 times the cation's usual distance to its three nearest anions, and their means are over the cations. The mean bond length averages each kind of bond's median. The formation energy is from the elements' crystals and molecules, whose runs had their own cutoff and k-meshes, with no correction. The electrons' responses are plain r²SCAN's. The spectrum is of independent electrons on a finer mesh, with the empty bands raised by HSE06's shift. Tauc's line is fitted where α is 30,000 to 200,000 per cm, and no gap is given where it ends well below the cells' lowest transitions. The index is at 633 nm, from ε∞ in a finite field, with that spectrum's dispersion.", "check_against_measurements": {"summary": "Against measurements on dense films and bulk glasses of oxides and oxynitrides, this method's mean error, and its root-mean-square error in a change, were: density 1% low and 5% (45 cases); Young's modulus 18% low and 21% (29 cases); index 1% high and 3% (34 cases); dielectric constant κ 3% low and 37% (76 cases); Tauc gap 13% low and 23% (31 cases, and 1 with no value). Over amorphous materials of all sorts, they were 1% high and 2% for 50 bond lengths, and 1% high and 13% for 53 coordination numbers. No formation energy or thermal conductivity was compared.", "properties": {"density": {"bar": "met", "least_change_taken_as_resolved": "12%"}, "Young's modulus": {"bar": "missed, with an error in a change of 21% (23% among films), against a bar of 11% and 64% for predicting no change", "least_change_taken_as_resolved": "26%"}, "refractive index": {"bar": "missed, with an error in a change of 4.1% among films, against a bar of 3.5% and 19% for predicting no change", "least_change_taken_as_resolved": "7%"}, "dielectric constant κ": {"bar": "missed, with an error in a change of 37% (45% among films), against a bar of 15% and 90% for predicting no change", "least_change_taken_as_resolved": "57%"}, "Tauc gap": {"bar": "missed, with an error in a change of 23%, against a bar of 9% and 39% for predicting no change", "least_change_taken_as_resolved": "26%"}, "mean bond length": {"bar": "missed, with an error in a change of 2.7% among films, against a bar of 2% and 22% for predicting no change", "least_change_taken_as_resolved": "4%"}, "mean coordination number": {"bar": "missed, with an error in a change of 13% (15% among films), against a bar of 10% and 69% for predicting no change", "least_change_taken_as_resolved": "17%"}}}, "atoms_in_the_cell": {"Ge": 5, "O": 70, "Ta": 24}, "density_g_per_cm3": 7.125, "youngs_modulus_gpa": 91.867, "mean_coordination": 5.483, "mean_bond_length_angstrom": 1.92, "formation_energy_ev_per_atom": -2.84, "bulk_modulus_gpa": 64.065, "shear_modulus_gpa": 36.426, "failures": [], "structure_from_the_learned_potential": {"cubic_cell_side_angstrom": 11.153, "positions_angstrom": {"Ge": [[8.381, 9.778, 0.172], [8.173, 1.565, 7.984], [0.152, 6.416, 5.695], [1.224, 3.583, 3.205], [4.887, 1.869, 7.907]], "O": [[9.361, 1.278, 1.18], [11.0, 10.894, 6.738], [2.81, 4.892, 8.2], [8.211, 3.864, 5.612], [2.874, 2.069, 7.684], [3.731, 0.985, 4.852], [7.153, 11.117, 3.885], [6.951, 6.032, 7.006], [2.485, 7.49, 2.419], [5.558, 9.618, 7.183], [1.929, 10.485, 8.613], [11.051, 6.614, 3.958], [0.911, 0.61, 4.513], [5.09, 3.262, 8.911], [7.053, 10.368, 10.353], [6.478, 1.422, 1.336], [2.389, 3.244, 9.857], [9.805, 5.769, 6.361], [4.768, 7.188, 5.583], [3.316, 6.225, 10.442], [2.077, 7.719, 7.911], [3.94, 9.368, 3.915], [8.842, 8.203, 10.717], [8.042, 7.824, 2.884], [8.033, 10.198, 1.836], [10.081, 3.216, 10.822], [9.386, 1.678, 3.927], [1.751, 8.61, 10.549], [10.051, 10.361, 11.04], [5.83, 5.554, 9.832], [6.559, 0.896, 8.25], [8.374, 5.713, 0.333], [6.514, 7.454, 0.545], [5.405, 6.852, 2.998], [11.077, 4.48, 8.879], [4.424, 7.048, 7.982], [2.269, 10.753, 2.445], [7.298, 8.486, 5.537], [2.439, 6.958, 5.047], [0.558, 1.864, 8.919], [8.352, 5.303, 3.119], [10.961, 5.378, 1.129], [6.779, 8.138, 8.76], [8.787, 1.094, 6.458], [10.767, 3.903, 3.837], [1.002, 0.768, 11.03], [2.229, 9.822, 5.949], [10.854, 9.086, 8.792], [3.992, 4.664, 5.934], [5.08, 3.548, 3.664], [6.283, 4.704, 1.576], [8.685, 5.752, 9.067], [4.327, 0.38, 8.713], [0.114, 2.618, 6.475], [10.964, 6.718, 10.106], [1.124, 2.371, 1.959], [1.927, 5.042, 2.61], [1.27, 5.281, 6.462], [0.006, 8.066, 1.366], [9.118, 0.948, 9.321], [3.872, 1.91, 2.197], [4.409, 3.618, 0.395], [7.432, 2.848, 2.961], [3.404, 0.783, 10.922], [9.637, 9.96, 4.379], [4.462, 9.133, 9.844], [5.344, 2.323, 6.311], [8.128, 3.294, 8.175], [2.226, 3.122, 4.551], [0.054, 8.052, 6.22]], "Ta": [[8.023, 9.39, 3.972], [2.311, 0.977, 9.327], [8.418, 4.949, 7.269], [10.947, 8.515, 10.604], [0.817, 9.399, 7.289], [4.053, 2.964, 5.046], [3.806, 7.565, 3.768], [10.336, 1.348, 10.687], [7.998, 1.002, 2.505], [5.518, 2.998, 1.849], [0.752, 6.608, 2.311], [10.533, 1.158, 5.574], [8.875, 3.728, 3.917], [2.428, 1.086, 1.37], [1.223, 3.557, 8.024], [10.036, 5.127, 10.646], [3.96, 4.402, 9.922], [2.568, 10.817, 4.421], [7.047, 6.39, 2.071], [7.195, 6.717, 10.083], [5.771, 10.175, 8.969], [3.107, 7.827, 9.526], [6.084, 7.792, 6.822], [3.181, 6.182, 6.695]]}}, "structure_relaxed_by_dft": {"cubic_cell_side_angstrom": 11.073, "positions_angstrom": {"Ge": [[8.333, 9.701, 0.18], [8.128, 1.539, 7.887], [0.178, 6.351, 5.593], [1.201, 3.529, 3.236], [4.838, 1.891, 7.817]], "O": [[9.195, 1.286, 1.081], [10.924, 10.806, 6.706], [2.754, 4.864, 8.175], [8.025, 3.816, 5.595], [2.851, 2.064, 7.575], [3.786, 0.935, 4.875], [7.037, 11.022, 3.847], [6.905, 6.024, 6.99], [2.487, 7.437, 2.346], [5.445, 9.572, 7.131], [1.937, 10.385, 8.564], [10.939, 6.57, 3.872], [0.959, 0.588, 4.462], [5.064, 3.262, 8.859], [7.02, 10.346, 10.308], [6.367, 1.441, 1.292], [2.37, 3.16, 9.772], [9.739, 5.688, 6.252], [4.717, 7.092, 5.545], [3.256, 6.214, 10.407], [2.024, 7.636, 7.873], [3.983, 9.257, 3.885], [8.787, 8.142, 10.6], [8.034, 7.787, 2.92], [7.995, 10.107, 1.85], [9.989, 3.161, 10.699], [9.296, 1.669, 3.81], [1.748, 8.607, 10.525], [10.01, 10.289, 10.994], [5.757, 5.54, 9.786], [6.506, 0.901, 8.187], [8.343, 5.702, 0.34], [6.507, 7.464, 0.54], [5.403, 6.773, 2.981], [10.973, 4.426, 8.766], [4.384, 7.032, 7.949], [2.302, 10.622, 2.425], [7.259, 8.486, 5.524], [2.372, 6.901, 5.012], [0.535, 1.812, 8.847], [8.321, 5.258, 3.091], [10.954, 5.263, 1.078], [6.735, 8.147, 8.695], [8.669, 1.079, 6.331], [10.681, 3.873, 3.892], [1.033, 0.732, 10.962], [2.228, 9.705, 5.911], [10.721, 9.027, 8.724], [3.946, 4.59, 5.924], [5.041, 3.702, 3.634], [6.274, 4.694, 1.501], [8.637, 5.729, 8.999], [4.283, 0.415, 8.667], [0.077, 2.537, 6.405], [10.943, 6.656, 10.017], [1.08, 2.344, 1.959], [1.952, 4.986, 2.67], [1.264, 5.197, 6.391], [11.018, 7.987, 1.369], [9.088, 0.848, 9.175], [3.818, 1.928, 2.329], [4.268, 3.647, 0.454], [7.314, 2.832, 2.967], [3.439, 0.805, 10.894], [9.592, 10.098, 4.435], [4.428, 9.118, 9.822], [5.376, 2.36, 6.245], [8.134, 3.259, 8.16], [2.195, 3.051, 4.586], [0.017, 7.979, 6.159]], "Ta": [[8.015, 9.385, 3.981], [2.331, 0.97, 9.292], [8.365, 4.903, 7.201], [10.891, 8.452, 10.53], [0.813, 9.296, 7.254], [4.049, 2.924, 4.965], [3.788, 7.46, 3.722], [10.285, 1.303, 10.544], [7.887, 1.006, 2.431], [5.447, 3.038, 1.85], [0.77, 6.53, 2.254], [10.433, 1.045, 5.456], [8.776, 3.681, 3.925], [2.426, 1.074, 1.401], [1.192, 3.478, 7.891], [9.981, 5.07, 10.523], [3.906, 4.396, 9.853], [2.619, 10.697, 4.398], [7.054, 6.368, 2.048], [7.157, 6.688, 9.996], [5.742, 10.13, 8.918], [3.088, 7.808, 9.474], [6.023, 7.766, 6.779], [3.152, 6.12, 6.655]]}}, "run_times": ["melt and quench on the learned potential PET-MAD-S 1.6 (with VASP's single points, to correct its pressure), 6 runs (96 to 99 atoms): 6,689 to 11,452 s each on 4 vCPUs (AMD EPYC).", "r²SCAN+rVV10 relaxation in VASP, 6 runs (96 to 99 atoms): 842 to 6,859 s each on 16 vCPUs (AMD EPYC, Intel Xeon).", "r²SCAN response to a field in VASP, 4 runs (96 to 99 atoms): 2,569 to 4,632 s each on 16 vCPUs (AMD EPYC).", "r²SCAN+rVV10 force constants in VASP, 4 runs (96 to 99 atoms): 1,032 to 2,381 s each on 16 vCPUs (AMD EPYC, Intel Xeon).", "r²SCAN+rVV10 elastic constants in VASP, 6 runs (96 to 99 atoms): 1,459 to 3,441 s each on 16 vCPUs (AMD EPYC).", "HSE06 levels in VASP, 4 runs (96 to 99 atoms): 223 to 355 s each on 16 vCPUs (AMD EPYC, Intel Xeon).", "r²SCAN optical spectrum in VASP, 4 runs (96 to 99 atoms): 600 to 1,031 s each on 16 vCPUs (Intel Xeon).", "r²SCAN response to a field in VASP (again, by damped steps, as the Born charges had missed their sum rule), 2 runs (96 to 99 atoms): 2,275 to 2,543 s each on 16 vCPUs (Intel Xeon)."]}